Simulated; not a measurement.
{"formula": "Ba2CaWN4", "space_group": "Fddd", "property": "barrier to an ion's migration", "of": {"ion": "Ca", "charge": 2, "mechanism": "vacancy", "path": "the easiest that leads in all three directions"}, "method": {"name": "r²SCAN in a supercell, on paths from nudged elastic bands in the learned potential PET-MAD", "program": "The DFT code, with UPET 0.3.1 and ASE 3.30 for the paths", "known_error": "For doubly charged ions in crystals without moments we have compared only four barriers with measurements, which plain r²SCAN missed by 0.1 to 0.3 eV, three of them too low; the highest of those barriers is about 2.7 eV."}, "notes": ["The barrier is the least energy, above the lowest form of one isolated vacancy, at which the hops that were found join into one network in three directions. The energy to make the vacancy, its binding to other defects, and zero-point motion are left out.", "The supercell has 64 atoms and repeats every 10.8 Å, with the crystal's lattice held. The vacancy is made by removing Ca²⁺, against a uniform background charge, so no polaron goes with it.", "The potential's own figures come from structures that the learned potential PET-MAD relaxed and DFT didn't. The potential was trained on r²SCAN, and has no notion of charge.", "The search follows a limited number of forms and hops, and can miss a lower path.", "Fixed settings of the search for hops, unless a run says otherwise: BFGS relaxes the defect's forms to 0.015 eV/Å or for 150 steps, whichever comes first. Each hop is first relaxed halfway along, in up to 5 of the roomiest ways past the atoms in between. Only hops that may bear on a barrier, and a few more, get a band, by one of those ways. Another way gets one only if its middle lies below that band's top, so a lower way can be missed. A band starts with 5 to 9 images between its ends, and has springs of 1 eV/Å² and the improved tangent. FIRE moves it to 0.3 eV/Å or for 25 steps, and then, with its top image climbing and looser limits for the others, to 0.04 eV/Å or for 80 steps. A band that passes a resting place is split there. A top image that hasn't settled is then moved on its own, by BFGS. A hop is given up if its ends relax to other places, if over 0.12 eV/Å is left on its top image, or if an atom jumps over 2.2 Å between images. In a larger cell BFGS relaxes each form and saddle to 0.01 eV/Å or for 110 steps, with a saddle kept from moving along its unstable mode, or along its band if none is found. It counts as lost there if its fastest atom's distance to one of its 4 nearest neighbours changes by over 0.3 Å. Any band still running 120 minutes into the search is stopped, and so is any relaxation at 180 minutes.", "Fixed settings of the denser bands in PET-MAD: up to 12 hops that still have no saddle, and may decide the easiest path or the barrier that was asked for, get such bands from two starts, and keep the lower. Those have 7 to 35 images between their ends, whatever number the run has set, and springs of 5 eV/Å². FIRE moves them whole for up to 250 steps, and only then do their top images climb, by BFGS. They are given up 220 minutes into the search, and in this potential the search's other two limits on time are 180 minutes longer than usual.", "Fixed settings of DFT's correction of a hop: it takes up to 10 quasi-Newton steps, which start from the potential's force constants and move no atom over 0.2 Å. They end once the next is predicted to change the energy by under 0.02 eV, or 0.06 after the last that is allowed, and that change is added. A saddle whose first forces reach 0.15 eV/Å (rms) is also tested by a step off it, if any step is left.", "The values leave out spin–orbit coupling.", "The remaining notes are on the crystal's structure and ground state.", "A real form can lie above another if it is made at high pressure or temperature. DFT can also misrank two forms, as r²SCAN puts rutile above anatase, and hcp Co above bcc.", "The gap in r²SCAN is typically 20 to 30% too narrow, by our tests."], "caution": "Some of these results are doubtful; see the notes after them.", "values": {"barrier_in_all_three_directions_eV": 3.79, "hops_calculated_in_DFT": [{"between": "two Ca sites", "length_Å": 6.3, "direction": "in the ac plane", "saddle_above_the_lowest_form_eV": 3.79}], "neighbours_of_the_moving_ion": {"at_the_limiting_saddle": "3 N at 2.27 to 2.34 Å and 1 W at 2.84 Å", "nearest_other_atom_there": "N at 2.94 Å", "nearest_N_there_had_they_not_moved": "1.72 to 2.56 Å", "nearest_N_when_it_is_on_its_lattice_site": "6 at 2.42 to 2.80 Å"}, "by_the_learned_potential_alone": {"barrier_in_all_three_directions_without_size_correction_eV": 3.74, "energies_along_the_limiting_hop_without_size_correction_eV": [0.0, 0.08, 0.23, 0.32, 0.43, 0.92, 1.63, 2.21, 2.32, 2.37, 2.68, 3.07, 3.12, 3.08, 2.99, 2.69, 2.14, 1.74, 1.56, 1.55, 1.58, 1.69, 1.87, 2.13, 2.62, 3.05, 3.15, 3.4, 3.74, 3.62, 3.17, 3.03, 2.68, 1.97, 0.81, 0.18, 0.0], "limiting_hop_bows_by_Å": 3.1}}, "structure": {"origin_choice": 2, "cell": {"a": 10.842, "b": 11.998, "c": 17.967}, "sites": [["Ba", "16e", 0.3049, 0.125, 0.125], ["Ba", "16g", 0.125, 0.125, 0.5133], ["Ca", "16g", 0.125, 0.125, 0.2859], ["W", "16f", 0.125, 0.3825, 0.125], ["N", "32h", 0.0147, 0.0261, 0.3828], ["N", "32h", 0.1163, 0.2919, 0.2093]], "relaxed_in": "r²SCAN", "starting_structure": "a measured one from the Crystallography Open Database"}, "ground_state": {"method": "r²SCAN", "program": "dft", "energy_above_hull_meV_per_atom": 12, "magnetic_order": "none"}, "notes_on_the_results": {"notes": ["The path also needs 1 other kind of hop, with a lower saddle, which this calculation left to the potential. The search tries no hop longer than 6.3 Å, and the 3.79 eV hop is nearly that long, so it may have missed a lower path. As the potential relaxes it, the path of the 3.79 eV hop bows 3.1 Å, so there may be other ways between its ends, which weren't followed.", "The barrier isn't corrected for the strain between the defect and its periodic copies, which is often worth 0.1 eV. The potential's correction, from a cell of 256 atoms (16.2 Å), wasn't applied, since not every form and saddle could be followed into that cell. With the larger cell's energies, the potential's own barrier would go from 3.74 to 4.08 eV. No elastic band was run there, and its forms and saddles were only relaxed again, so one of them may have turned into another.", "In the potential, and before any correction for the cell's size, the limiting hop has a resting place on the way, 2.20 eV below the saddle.", "On the potential's vacancy and saddle, r²SCAN found forces of 0.12 eV/Å (rms). Relaxing them in r²SCAN moved atoms by up to 0.10 Å. That took 1 step for the vacancy and 1 step for the saddle.", "Of 4 candidate hops, the potential has a finished band for 3. The search dropped 1 of the 4 beforehand, for lying over about 5 eV halfway or for sliding to another resting place. With no correction for the cell's size, it has the limiting hop's top at 3.74 eV. The lowest hops that this calculation left to the potential are one of 4.24 Å, with its top at 2.62 eV; one of 6.04 Å along ⟨111⟩, at 4.58 eV.", "The easiest path, which crosses the crystal along ⟨110⟩, or along a like direction in a separate row, takes 2.65 eV, by a calculation that rests partly on structures which only the potential relaxed.", "The potential's own barrier is rough, as any over 3 eV is, since a potential learns few cells that are so squeezed.", "In the supercell the potential has 2.62 eV for the saddle that limits its own easiest path, and on the same structures, with no atom moved, a second potential, PET-OMat, has 2.54 eV.", "The remaining notes are on the crystal's structure and ground state.", "The crystal lies 12 meV per atom above another structure of this formula, one built by analogy with a form of Ba₂CaMoN₄, in space group Pbca."]}, "run_times": {"this_property": ["The learned potential PET-MAD, relaxations and nudged elastic bands for a vacancy's hops, then single points of the smaller cell in PET-OMat (63 atoms, at least 3 paths, minima and saddles relaxed again with 255 atoms): 39 min on 16 vCPUs (Intel Xeon).", "The learned potential PET-MAD, finite-difference Hessian to precondition DFT's steps, 2 runs (63 atoms): 45 to 48 s each on 4 vCPUs (Intel Xeon).", "r²SCAN single point, 4 runs (63 atoms, 1 k-point, charged cell): 19 to 24 s each on 4 vCPUs (AMD EPYC), summing to 86 s.", "Together these used 11 vCPU-hours."]}}